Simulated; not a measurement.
{"formula": "Li2CdGeS4", "space_group": "Pmn2_1", "property": "relaxed structure and ground state", "method": {"name": "vdW-DF3-opt2", "program": "VASP 6.6.1", "in_general": "The crystal is relaxed with density functional theory in VASP, a plane-wave PAW code, using vdW-DF3-opt2, a nonlocal van der Waals functional, with spin. DFT starts from a learned potential's guess (PET-MAD or PET-OMat) where that lies near the starting structure, and from the starting structure too where the guess goes far. A few collinear magnetic orders are tried wherever a moment survives, and the relaxation keeps the starting symmetry unless such an order lowers it. All this is at 0 K, for perfectly ordered crystals, without zero-point energy, spin–orbit coupling or a Hubbard U. VASP gives the energies, forces and stresses, and our own optimiser moves the atoms and the cell, with the stress corrected for the finite cutoff."}, "structure": {"cell": {"a": 7.767, "b": 6.8, "c": 6.395}, "sites": [["Li", "4b", 0.2462, 0.1712, 0], ["Cd", "2a", 0, 0.3498, 0.4983], ["Ge", "2a", 0, 0.674, 1.0003], ["S", "2a", 0, 0.3601, 0.8976], ["S", "2a", 0, 0.6951, 0.3497], ["S", "4b", 0.23, 0.8351, 0.8762]], "relaxed_in": "vdW-DF3-opt2", "starting_structure": "a measured one from the Crystallography Open Database", "before_relaxation": {"space_group": "Pmn2_1", "cell": {"a": 7.737, "b": 6.85, "c": 6.369}, "sites": [["Li", "4b", 0.2454, 0.1689, 0], ["Cd", "2a", 0, 0.3525, 0.4947], ["Ge", "2a", 0, 0.6739, 0.9981], ["S", "2a", 0, 0.3659, 0.8947], ["S", "2a", 0, 0.6928, 0.3441], ["S", "4b", 0.2293, 0.8313, 0.8768]]}}, "values": {"volume_Å3_per_atom": 21.11, "density_g_per_cm3": 3.22, "formation_energy_eV_per_atom": -0.904, "band_gap_eV": 2.21, "least_direct_gap_eV": 2.21, "magnetic_order": "none"}, "measured": ["Measured at an unlisted temperature: a = 7.737 Å, b = 6.850 Å and c = 6.369 Å (Lekse et al., Inorganic Chemistry, 2009; COD 4302973). The relaxed volume is 0.1% larger. In the measured cell, the relaxed fractional coordinates put every atom within 0.05 Å of its measured place."], "notes_on_the_results": {"notes": ["Relaxed Li₂CdGeS₄: space group Pmn2_1, 16 atoms in the primitive cell, 21.11 Å³ per atom, 3.22 g/cm³", "Neighbours: Li has 4 S at 2.37 to 2.42 Å [LiS₄ tetrahedron, angles 106 to 112°]. Cd has 4 S (1 at 2.53, 1 at 2.55 and 2 at 2.57 Å) [CdS₄ tetrahedron]. Ge has 4 S (1 at 2.23 and 3 at 2.24 Å) [GeS₄ tetrahedron]. S1 has 1 Ge at 2.23 Å, 2 Li at 2.39 Å and 1 Cd at 2.55 Å. S2 has 1 Ge at 2.24 Å, 2 Li at 2.37 Å and 1 Cd at 2.53 Å. S3 has 1 Ge at 2.24 Å, 2 Li at 2.41 and 2.42 Å and 1 Cd at 2.57 Å. The shortest Li–Cd distance is 3.81 Å, Li–Li 3.82 Å, Cd–Ge 3.87 Å and Li–Ge 3.88 Å.", "Formation energy: −0.904 eV per atom, from bcc Li (space group Im-3m), hcp Cd (space group P6_3/mmc), Ge (space group Fd-3m) and orthorhombic S₈ (space group Fddd).", "Magnetism: no moments survive from a start with parallel spins.", "Band gap (vdW-DF3-opt2): 2.21 eV, direct, at Γ."]}, "run_times": {"this_calculation": ["VASP, vdW-DF3-opt2 single point, 2 runs (16 atoms): 29 s (3×3×3 k-mesh, spin-polarised, light settings) and 50 s (72 k-points) on 32 vCPUs (AMD EPYC).", "The learned potential PET-OMat, finite-difference Hessian to precondition DFT's relaxation (16 atoms): 10 s on 4 vCPUs (AMD EPYC).", "VASP, vdW-DF3-opt2 relaxation (16 atoms, 3×3×3 k-mesh, 4 steps): 91 s on 32 vCPUs (AMD EPYC).", "VASP, vdW-DF3-opt2 single point with band energies (16 atoms, 36 k-points, bands at 59 k-points): 81 s on 32 vCPUs (AMD EPYC).", "Together these used 2.2 vCPU-hours."]}}